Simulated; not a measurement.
{"formula": "Sr2FeScAsO3", "space_group": "P4/nmm", "property": "refractive index and optical absorption", "method": {"name": "r²SCAN by independent particles, moved to HSE06's gap, without excitons, local fields, phonons or spin–orbit coupling", "program": "dft", "known_error": "We have no test on magnets, and in our tests on 54 other crystals with direct gaps over 1.2 eV, it missed the refractive index measured below the gap by 3% on average."}, "notes": ["In a magnet one shift for all transitions is crude, and those within an ion's own shell, which colour many such crystals, are missing. Its magnetic order, with its orbitals, has less symmetry than the given structure, and so adds to any difference between polarisations. Domains, or warmth, would average that part out.", "HSE06 can hold up moments and open a false gap in a compound that is really a metal, as many with one d electron or a mixed valence are.", "The onsets share the error of HSE06's gap. In our tests on 44 magnetic insulators of 3d metals, HSE06 missed the measured gap, mostly an edge of absorption, by 0.7 eV on average, and was usually too wide.", "The remaining notes are on the crystal's structure and ground state.", "In square sheets of Fe in tetrahedra, r²SCAN gives moments that are too large, and often a gap. Real crystals with such sheets are mostly metals, with smaller moments or, as in FeSe and LiFeAs, no magnetic order.", "r²SCAN can choose the wrong magnetic order, or give one to a crystal that really has none."], "caution": "Some of these results are doubtful; see the notes after them.", "values": {"refractive_index_at_long_wavelengths": 2.62, "electronic_permittivity": 6.88, "refractive_index_at_589_nm": 3.29, "refractive_index_at_589_nm_by_polarisation": {"across c": 3.61, "along c": 2.53}, "birefringence_at_long_wavelengths": 0.442, "birefringence_at_589_nm": 1.523, "abbe_number": null, "onset_of_direct_absorption_at_1_per_μm_eV": 1.32, "onset_above_band_gap_eV": 0.0, "onset_of_direct_absorption_at_10_per_μm_eV": 2.17, "direct_absorption_at_589_nm_per_μm": 5.2, "efficiency_of_an_ideal_solar_cell_0.5_μm_thick_by_direct_absorption_percent": 31.8}, "structure": {"origin_choice": 2, "cell": {"a": 4.063, "c": 15.862}, "sites": [["Sr", "2c", 0.25, 0.25, 0.191], ["Sr", "2c", 0.25, 0.25, 0.4147], ["Fe", "2a", 0.75, 0.25, 0], ["Sc", "2c", 0.25, 0.25, 0.6907], ["As", "2c", 0.25, 0.25, 0.9126], ["O", "2c", 0.25, 0.25, 0.5661], ["O", "4f", 0.75, 0.25, 0.2889]], "relaxed_in": "r²SCAN", "starting_structure": "a calculated one from the Materials Project"}, "ground_state": {"method": "r²SCAN", "program": "dft", "energy_above_hull_meV_per_atom": 0, "magnetic_order": "antiferromagnetic"}, "notes_on_the_results": {"notes": ["Every transition is moved up by 0.65 eV, which makes the least direct gap 1.32 eV, as in HSE06. That is also its band gap.", "The transition across r²SCAN's least direct gap is weak: its Kane energy 2|p|²/m is 0.19 eV, as a mean over polarisations (0.29 across c and 0.00 along c). The first transition at that point whose mean Kane energy is 1 eV or more lies 2.70 eV higher.", "Some polarisation reaches 1 per μm at 1.32 eV, and at 1.89 eV all of them do, a spread of 0.57 eV. By axis, it is first reached at 1.32 eV across c and 1.89 eV along c. In between, the strongest absorption falls back to 1.6 per μm, at 1.86 eV.", "Up to 8 eV, the mean ε₂, smoothed by 0.1 eV, has peaks of 1.5 at 1.7 eV, 7.3 at 2.4 eV, 3.5 at 3.9 eV and 6.2 at 6.8 eV.", "Light of 589 nm lies above the direct gap, so the index there is the real part of a complex one, which we haven't tested and which can change fast with the wavelength. The mean index doesn't rise from 656 nm to 486, where it is 3.02 and 2.59, so it has no Abbe number.", "Sunlight (AM1.5G) offers 35.4 mA/cm² above the band gap of 1.32 eV, of which a film 500 nm thick on a mirror, with no reflection at its front, absorbs 33.7. With only the radiative loss of a perfect absorber with that gap, a film's efficiency would be 31.8%.", "The order of its spins splits polarisations that the given structure makes alike, so the spread of the onsets is unsure, and the birefringence may owe something to that order.", "The remaining notes are on the crystal's structure and ground state.", "In its magnetic order, a distortion strains the crystal by up to 0.5%, which is averaged out in the structure that is given."]}, "run_times": {"this_property": ["HSE06 single point with band energies (32 atoms, 18 k-points, bands at 8 k-points, spin-polarised): 68 s on 32 vCPUs (AMD EPYC).", "r²SCAN single point with independent-particle optics (32 atoms, 80 k-points, 40-point k-mesh for the optics, 347 bands, k·p interpolation between the k-points, spin-polarised): 3.0 min on 16 vCPUs (AMD EPYC).", "r²SCAN single point with independent-particle optics (32 atoms, 80 k-points, 1 k-point for the optics, 123 empty bands, spin-polarised): 1.7 min on 16 vCPUs (AMD EPYC).", "Together these used 1.9 vCPU-hours."]}}